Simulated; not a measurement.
{"formula": "LaNpSn6", "space_group": "P4/mmm", "property": "Bader charges", "method": {"name": "r²SCAN, with Bader's analysis of the density", "program": "our DFT code", "known_error": "In our tests on over 100 crystals, our DFT code's and VASP's mean charges of an element differed by 0.01 e in the median, and by about 0.3 e at most, in perchlorates, where our DFT code's match a calculation with all the electrons."}, "notes": ["Sites are numbered by element in the order of the structure's list, and are given only where an element's atoms differ by 0.05 e or more.", "A Bader charge is not an oxidation state: in a salt it's usually smaller, and in an alloy it also counts how the atoms share the space.", "Our own script averages the atoms' charges, and gives any maximum of the density on a bond between two like atoms of a non-metal or metalloid to those atoms.", "Electrons between the atoms, as in an electride, count as an atom's unless the density has a maximum there.", "The values leave out spin–orbit coupling.", "The remaining notes are on the crystal's structure and ground state.", "A partly filled 5f shell has several states in r²SCAN, and a calculation can end in one that is up to 0.1 eV per atom above the lowest, with another gap and another ranking of the magnetic orders. In our tests, r²SCAN's volumes for metals with moments on uranium, plutonium or americium ran from 6% too small to 15% too large.", "The ground state's moments on neptunium are the spins alone, without the orbital moments that spin–orbit coupling brings. The real moments on neptunium, and their order, may be quite different, and in many such metals they vanish.", "DFT can miss strong correlation in the 5f bands of neptunium, so the real states at the Fermi level may be quite different.", "r²SCAN can give a metal moments that are too large, or that the real one lacks, and can choose the wrong order."], "structure": {"cell": {"a": 4.761, "c": 9.443}, "sites": [["La", "1a", 0, 0, 0], ["Np", "1b", 0, 0, 0.5], ["Sn", "1c", 0.5, 0.5, 0], ["Sn", "1d", 0.5, 0.5, 0.5], ["Sn", "4i", 0, 0.5, 0.2561]], "relaxed_in": "r²SCAN", "starting_structure": "a calculated one from the Open Quantum Materials Database"}, "values": {"mean_charges_e": {"La": 1.35, "Np": 1.23, "Sn": -0.43}, "charges_of_unlike_sites_e": {"Sn1": -0.47, "Sn2": -0.39, "Sn3": -0.43}, "mean_basin_volumes_Å3": {"La": 22.8, "Np": 23.2, "Sn": 28.0}}, "ground_state": {"method": "r²SCAN", "program": "our DFT code", "energy_above_hull_meV_per_atom": 0, "magnetic_order": "antiferromagnetic"}, "run_times": {"this_property": ["Our DFT code, r²SCAN single point with Bader charges (32 atoms, 108 k-points, spin-polarised): 75 s on 16 vCPUs (AMD EPYC)."]}}